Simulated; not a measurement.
{"formula": "CoZnSn", "space_group": "P2_1/m", "property": "plasma frequency and Fermi velocity", "method": {"name": "r²SCAN", "program": "The DFT code and BoltzTraP2 26.3.1", "known_error": "In our tests on 28 metals, its plasma frequencies missed the measured ones by 13% in the median and were mostly too high, most of all in the magnets Fe and FeSn, at 1.7 and 2.6 times the measured."}, "notes": ["BoltzTraP2 interpolated the bands from 574 irreducible k-points. The sums over the Fermi surface are at 300 K, without spin–orbit coupling. The plasma frequency is Drude's, unscreened. All electrons are taken to have one mean free path λ, which isn't calculated. Correlations that make electrons heavier are left out.", "These are the figures of the magnetic order that is given, and can change much with that order.", "The remaining notes are on the crystal's structure and ground state.", "r²SCAN puts the magnetic metals Cr, Fe and Co too low in energy beside many of their compounds, so one that has been made can seem unstable, most of all where that element is among its competing phases. r²SCAN puts grey tin, the reference for Sn, about 0.1 eV per atom too far below white tin, the metal (against the real difference in Mehl et al., arXiv:2010.07168). So a metal's formation energy can be about 0.1 eV too high for each Sn atom, as our fit to measured intermetallics also finds, with a wide scatter. That changes its energy above the hull only where elemental Sn is a competing phase.", "r²SCAN can give a metal moments that are too large, or that the real one lacks, and can choose the wrong order."], "caution": "The crystal's structure or ground state is in some doubt; see the notes after the results.", "values": {"plasma_frequency_eV": 4.97, "rms_fermi_velocity_1e5_m_per_s": 6.35, "resistivity_times_mean_free_path_1e-16_ohm_m2": 15.0, "lowest_plasma_frequency_eV": 4.26, "highest_plasma_frequency_eV": 5.51, "resistivity_times_mean_free_path_along_best_axis_1e-16_ohm_m2": 12.6, "resistivity_times_mean_free_path_along_worst_axis_1e-16_ohm_m2": 19.7, "spin_polarisation_of_current_percent": 70}, "structure": {"cell": {"a": 5.114, "b": 3.957, "c": 5.122, "beta": 105.48}, "sites": [["Co", "2e", 0.1062, 0.25, 0.4048], ["Zn", "2e", 0.0952, 0.25, 0.8984], ["Sn", "2e", 0.5853, 0.25, 0.3064]], "relaxed_in": "r²SCAN", "starting_structure": "a calculated one from the Alexandria database"}, "ground_state": {"method": "r²SCAN", "program": "dft", "energy_above_hull_meV_per_atom": 93, "magnetic_order": "ferromagnetic", "kind_of_order_is_decided_in_this_method": false}, "notes_on_the_results": {"notes": ["The plasma frequency is 5.51 eV along b, 5.05 at 9° from the normal to the bc plane and 4.26 at 9° from c, with a root mean square of 4.97.", "The resistivity times λ is 12.6 × 10⁻¹⁶ Ω m² along b, 14.1 at 2° from the normal to the bc plane and 19.7 at 2° from c, with a harmonic mean of 15.0.", "The mean plasma frequency is 4.58 eV for the majority spin and 1.92 eV for the minority spin, which add in squares. In these sums the two spins have 0.16 and 0.23 states per eV and atom, with root-mean-square velocities of 9.08 and 3.22 × 10⁵ m/s. With one relaxation time, the current's spin polarisation is 70%, in favour of the majority spin.", "The remaining notes are on the crystal's structure and ground state.", "The magnetic order is undecided, since the lowest states are too close to rank with confidence."]}, "run_times": {"this_property": ["r²SCAN single point with band energies, 3 runs (6 atoms, 840 k-points, spin-polarised): from 14 s (bands at 574 k-points) to 34 s (bands at 320 k-points) on 16 vCPUs, summing to 81 s.", "BoltzTraP2, band interpolation and Boltzmann transport, 2 runs (6 atoms, 8 bands): 18 s (574 irreducible k-points) and 19 s (220 irreducible k-points) on 4 vCPUs (AMD EPYC).", "Together these used 24 vCPU-minutes."]}}